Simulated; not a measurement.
{"formula": "BaB2Te2S6", "space_group": "P-1", "property": "lattice thermal conductivity", "of": {"temperature_K": 300}, "method": {"name": "harmonic phonons by finite displacements in r²SCAN+rVV10", "program": "Our DFT code for the forces and phonopy 4.13 for the interpolation, with our own scripts for the force constants and sums", "known_error": "In our tests of r²SCAN, 11 of 136 crystals with a measured structure had an imaginary mode, and in 7 crystals whose lowest mode was at 20i to 73i cm⁻¹, VASP's lay within 9 cm⁻¹ of it."}, "notes": ["The values leave out spin–orbit coupling.", "The remaining notes are on the crystal's structure and ground state.", "Without spin–orbit coupling, a narrow gap in r²SCAN+rVV10 of a compound of Sb, Te, Hg or Tl can be too wide as well as too narrow."], "caution": "The crystal's structure or ground state is in some doubt; see the notes after the results.", "values": {"conductivity_W_per_m_K": null}, "structure": {"cell": {"a": 4.653, "b": 5.493, "c": 12.737, "alpha": 91.26, "beta": 100.47, "gamma": 66.55}, "sites": [["Ba", "1a", 0, 0, 0], ["B", "2i", 0.5313, 0.1859, 0.2121], ["Te", "2i", 0.1554, 0.1237, 0.5795], ["S", "2i", 0.2462, 0.1724, 0.7802], ["S", "2i", 0.3642, 0.3649, 0.0873], ["S", "2i", 0.5118, 0.325, 0.3448]], "relaxed_in": "r²SCAN+rVV10", "starting_structure": "a calculated one from the Alexandria database"}, "ground_state": {"method": "r²SCAN+rVV10", "program": "our DFT code", "energy_above_hull_meV_per_atom": 119, "magnetic_order": "none"}, "notes_on_the_results": {"notes": ["No conductivity was calculated, since the Boltzmann equation needs every phonon to be real.", "There are imaginary modes at 3 of the 8 wavevectors that were calculated. The lowest calculated mode is 17i cm⁻¹ at Γ. It has 36% of its kinetic energy on S, 35% on Te and 28% on Ba, and moves the atoms mostly along a. S moves furthest. So the crystal would probably distort at 0 K, unless zero-point motion prevents it. Heat can make such a structure stable, which harmonic phonons can't show.", "The remaining notes are on the crystal's structure and ground state.", "The crystal's relaxation moved far from the starting structure."]}, "run_times": {"this_property": ["Our DFT code, r²SCAN+rVV10 single point, 163 runs: from 11 s (11 atoms, 240 k-points) to 61 s (22 atoms, 120 k-points) on 16 vCPUs, summing to 74 min.", "Our DFT code, r²SCAN DFPT permittivity and Born charges with their ground state (11 atoms, 84 k-points, further k-points of its own for the field's response): 52 s on 16 vCPUs (AMD EPYC).", "phonopy, phonon spectrum and thermal properties from given force constants (11 atoms): 4 s on 4 vCPUs (AMD EPYC).", "phonopy, phonon density of states from given force constants (11 atoms): 3 s on 4 vCPUs (AMD EPYC).", "Together these used 20 vCPU-hours."]}}